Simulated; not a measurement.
{"formula": "C5H3BrOS", "space_group": "P2_1/c", "property": "relaxed structure and formation energy", "method": {"name": "r²SCAN+rVV10", "program": "dft", "known_error": "On molecular and organic crystals with hydrogen in our tests, none with a Hubbard U, it put 14 formation energies 0.1 eV per atom below their measured enthalpies, and made volumes 5% too small, on average. Its competing phases and elements may have used any of our builds. Put on one zero, their energies agreed within 0.13 meV per atom in nine of ten, but about one magnetic run in fifty ended in another state."}, "notes": ["The hull is built from a list of measured and predicted phases of these elements, in the same method. Most of those were relaxed by a learned potential and then loosely by DFT, which in a few left the potential's cell as it was.", "The formation energy leaves out zero-point energy, which matters with so much hydrogen.", "The cohesive energy is relative to free atoms, and not to free molecules.", "An organic compound can lie far above the hull and still keep, since its bonds change only over high barriers.", "The groups are judged by their atoms' distances, and leave out bonds to metals.", "A label such as C1 counts that element's sites, in the structure's order.", "The formation energy is relative to graphite, H₂ molecules, O₂ molecules, orthorhombic S₈ and solid Br₂.", "Our list of phases has no other structure of this formula, so none was compared.", "In a crystal of molecules, the gap in r²SCAN+rVV10 was typically 35 to 45% narrower than by G₀W₀ in our tests."], "values": {"formation_energy_eV_per_atom": -0.059, "energy_above_hull_meV_per_atom": 317, "cohesive_energy_eV_per_atom": 4.87, "band_gap_eV": 2.69, "gap_is_direct": false, "least_direct_gap_eV": 2.87, "density_g_per_cm3": 2.18, "volume_Å3_per_atom": 13.21, "magnetic_order": "none", "covalent_groups_of_non_metals_per_formula_unit": {"C5H3BrOS": 1}, "dimensions_of_bonding": 0, "is_polar": false, "nearest_neighbours_Å": {"C–H": 1.08, "C–O": 1.22, "C–C": 1.38, "C–S": 1.7, "C–Br": 1.88}, "neighbours": {"C1": "2 C at 1.38 and 1.44 Å (126° apart) and 1 S at 1.73 Å", "C2": "1 H at 1.08 Å and 2 C at 1.38 and 1.40 Å (C–C–C 111°)", "C3": "1 H at 1.11 Å, 1 O at 1.22 Å and 1 C at 1.44 Å (O–C–C 124°)", "C4": "2 C at 1.38 and 1.40 Å (114° apart) and 1 Br at 1.88 Å", "C5": "1 H at 1.08 Å, 1 C at 1.38 Å and 1 S at 1.70 Å (C–C–S 111°)", "H1, H2 and H3": "1 C at 1.08 to 1.11 Å", "O": "1 C at 1.22 Å", "S": "2 C at 1.70 and 1.73 Å (92° apart)", "Br": "1 C at 1.88 Å"}, "lowest_mixture_of_other_formulas": [{"formula": "(H3O)Br", "space_group": "R3m", "share_of_atoms": 0.455, "formation_energy_eV_per_atom": -0.827, "structure_is_from": "the Materials Project"}, {"formula": "C", "share_of_atoms": 0.455}, {"formula": "S", "share_of_atoms": 0.091}], "energy_above_that_mixture_meV_per_atom": 317}, "measured": ["Measured at 100 K: a = 4.117 Å, b = 8.493 Å, c = 17.163 Å and β = 90.79° (Stacy et al., Acta Crystallographica E, 2003; COD 2203006). The relaxed volume is 3.1% smaller. In the measured cell, the relaxed fractional coordinates put every atom but H within 0.09 Å of its measured place, and every H within 0.18 Å. A measured place of H is often rough, above all where it was found with X-rays, which hardly see H and put it too near the atom that it is bonded to.", "Measured: volume 13.64 Å³/atom (100 K, diffraction)."], "structure": {"cell": {"a": 4.058, "b": 8.447, "c": 16.957, "beta": 90.17}, "sites": [["C", "4e", 0.0159, 0.1795, 0.3908], ["C", "4e", 0.0892, 0.6782, 0.5779], ["C", "4e", 0.2167, 0.0633, 0.4302], ["C", "4e", 0.2662, 0.5893, 0.6337], ["C", "4e", 0.2968, 0.6628, 0.7058], ["H", "4e", 0.0368, 0.6417, 0.5181], ["H", "4e", 0.2871, 0.0953, 0.4913], ["H", "4e", 0.4163, 0.6196, 0.7586], ["O", "4e", 0.3094, 0.5608, 0.9002], ["S", "4e", 0.108, 0.6571, 0.206], ["Br", "4e", 0.4374, 0.1135, 0.1123]], "relaxed_in": "r²SCAN+rVV10", "before_relaxation": {"source": "a measured one from the Crystallography Open Database", "space_group": "P2_1/c", "cell": {"a": 4.117, "b": 8.493, "c": 17.163, "beta": 90.79}, "sites": [["C", "4e", 0.0159, 0.1885, 0.39], ["C", "4e", 0.0878, 0.6713, 0.579], ["C", "4e", 0.2162, 0.0717, 0.4302], ["C", "4e", 0.2665, 0.5827, 0.6346], ["C", "4e", 0.2968, 0.6553, 0.7057], ["H", "4e", 0.0449, 0.6383, 0.527], ["H", "4e", 0.2817, 0.0932, 0.4824], ["H", "4e", 0.4092, 0.6118, 0.7494], ["O", "4e", 0.3051, 0.5512, 0.9014], ["S", "4e", 0.1061, 0.6656, 0.2057], ["Br", "4e", 0.4385, 0.1175, 0.1132]]}}, "notes_on_the_results": {"notes": ["DFT reaches this structure both by itself and after a learned potential has taken the relaxation's first steps. No distortion of lower symmetry was looked for, except any that an order of spins or orbitals brings, so the crystal may be unstable against one.", "The strongest bonds, judged by their lengths, form separate C₅H₃OSBr groups, and the shortest contact between those is H–H at 2.38 Å. Between atoms other than H it is O–Br at 2.94 Å.", "The relaxed crystal is itself among the listed phases, and the Materials Project or the COD lists a sample in its space group.", "No moments survive from a start with parallel spins.", "The band gap is indirect, from a point near k = (0.5, 0.47, 0) to Γ. The least direct gap lies at a point near k = (0.5, 0.33, 0). Here k is in the reciprocal axes of the conventional cell."]}, "run_times": {"relaxation_and_ground_state": ["The learned potential PET-MAD, first guess at the structure, which DFT may not use (44 atoms): 17 s on 4 vCPUs (Intel Xeon).", "r²SCAN+rVV10 single point, 2 runs (44 atoms, 16 k-points, spin-polarised): 7 s each on 16 vCPUs (AMD EPYC).", "r²SCAN+rVV10 relaxation, 5 runs (44 atoms): from 11 s (16 k-points, 2 steps) to 22 s (80 k-points, 2 steps) on 16 vCPUs, summing to 78 s.", "r²SCAN+rVV10 single point with band energies, 3 runs (44 atoms, 16 k-points): from 5 s (bands at 19 k-points) to 27 s (bands at 37 k-points) on 16 vCPUs, summing to 45 s.", "Together these used 38 vCPU-minutes."]}}